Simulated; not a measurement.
{"formula": "BaZn2Sn2", "space_group": "P4/nmm", "property": "Seebeck coefficient against doping and temperature", "of": {"carriers": "electrons"}, "method": {"name": "Boltzmann equation at a constant relaxation time, on HSE06's bands with spin–orbit coupling, as our own script fitted them to its levels and r²SCAN's", "program": "The DFT code and BoltzTraP2 26.3.1", "known_error": "In our tests on five undoped semimetals at 300 K, it had the wrong sign in two, and missed the measured coefficients by 8 to 79 μV/K, while it gave another, Fe₂VAl, a false gap of about 1 eV. In later tests with the DFT code on ScAs and WSi₂, whose bands overlap by over 1 eV, it had the right signs, and missed their small coefficients by up to 7 μV/K. Our only test on a doped crystal whose bands overlap by over 0.1 eV in r²SCAN was Cu₃SbSe₄, which is really a semiconductor, and there it missed measured coefficients by up to 370 μV/K."}, "notes": ["Each mass is that of one parabolic band with as many electrons and the same conductivity or Seebeck coefficient. Those are of the electrons alone, and count the undoped crystal's own among them.", "While one sign of carrier conducts, the coefficient depends on how the relaxation time changes with energy, and not on its length. The second set of values has scattering in proportion to the density of states, which in doped crystals missed measurements by more, nearly always falling short, and sometimes had the wrong sign. Among undoped semimetals it had the measured sign in CoSi, NbP, NbAs, TaAs and ScAs, but on r²SCAN's bands not in Fe₂VAl.", "Doping only moves the Fermi level in the static crystal's bands, which is crude at 10²¹ per cm³. Phonon drag and polarons are left out, and whether the crystal can be so doped or so heated isn't calculated."], "caution": "Some of these results are doubtful; see the notes after them.", "values": {"seebeck_coefficient_microvolt_per_K": null}, "structure": {"origin_choice": 2, "cell": {"a": 4.765, "c": 11.27}, "sites": [["Ba", "2c", 0.25, 0.25, 0.2421], ["Zn", "2a", 0.75, 0.25, 0], ["Zn", "2c", 0.25, 0.25, 0.6346], ["Sn", "2b", 0.75, 0.25, 0.5], ["Sn", "2c", 0.25, 0.25, 0.8723]], "relaxed_in": "r²SCAN", "starting_structure": "a measured one from the Crystallography Open Database"}, "ground_state": {"method": "r²SCAN", "program": "dft", "energy_above_hull_meV_per_atom": 0, "magnetic_order": "none"}, "notes_on_the_results": {"notes": ["The interpolation misses further points by about 21 meV, which is more than our check allows. So the figures are only a guide, and aren't counted as this crystal's values.", "The bands are r²SCAN's, corrected by a fit to HSE06's own levels at 48 k-points. Near the edges the fit misses a point that is left out of it by about 16 meV, on average.", "The bands have an overlap of 0.85 eV, against an overlap of 0.82 eV in r²SCAN with spin–orbit coupling. A narrow gap or an overlap can change much with the method, and these results with it. HSE06 was made self-consistent on a thin k-mesh, which can widen a narrow gap by about 0.05 eV.", "Within 0.3 eV of their bottom, the conduction bands have minima at a point near k = (0.42, 0.05, 0) (8 valleys), at a point near k = (0.46, 0, 0.03) (4 valleys), at a point near k = (0.36, 0.08, 0) (8 valleys, 0.04 eV higher), at a point near k = (0.38, 0.05, 0.5) (8 valleys, 0.06 eV higher) and further off at other points. Here k is in the reciprocal axes of the conventional cell. Valleys with a barrier of under 15 meV between them count as one.", "BoltzTraP2 interpolated the bands from 611 k-points that symmetry leaves distinct, and misses further points in and around the overlap by about 21 meV.", "If the real crystal has a gap, even HSE06 may leave it too narrow or closed, since the structure was relaxed without one, which can move the bonds that set it.", "The undoped crystal's own electrons and holes change the coefficient by 10 μV/K or more up to 10²⁰ per cm³ at 300 K, up to 10²¹ at 600 K and up to 10²¹ at 900 K, and the second set's often at heavier doping and lower temperature too. Those values hang on the overlap, and on giving electrons and holes the same relaxation time.", "The undoped values hang on the overlap, and the coefficient above all on the assumption that electrons and holes have the same relaxation time.", "The values without an axis are for grains of all orientations side by side. It can conduct under 5% as well along c as it does at best, so the coefficient there is of little use, and a few carriers of the other sign can set it.", "The highest power factor is sought among the dopings of 10¹⁷ to 10²¹ per cm³ that give the coefficient the carriers' own sign, and leave the Fermi level within 0.5 eV of the overlap. At 300, 600 and 900 K it is still rising at one of those limits. At 300, 600 and 900 K its coefficient is under 100 μV/K in size, so the carriers' own conduction of heat would leave a poor thermoelectric."]}, "run_times": {"this_property": ["r²SCAN+SOC single point with band energies, 11 runs (10 atoms, 196 k-points): from 13 s (bands at 6 k-points) to 52 s (bands at 88 k-points) on 16 vCPUs (AMD EPYC), summing to 6.3 min.", "Gaussian-process model of a hybrid's correction to the bands, 4 runs: 1 s each on 4 vCPUs (Intel Xeon), summing to 4 s.", "HSE06+SOC single point with band energies, 3 runs (10 atoms, 16 k-points, light settings): from 7.5 min (bands at 12 k-points) to 13 min (bands at 18 k-points) on 16 vCPUs (AMD EPYC), summing to 31 min.", "BoltzTraP2, band interpolation and Boltzmann transport (10 atoms, 11 bands, 611 irreducible k-points): 11 s on 4 vCPUs (Intel Xeon).", "BoltzTraP2, band interpolation and search for valleys (10 atoms, 11 bands, 611 irreducible k-points): 8 s on 4 vCPUs (Intel Xeon).", "Together these used 9.9 vCPU-hours."]}}